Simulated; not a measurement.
{"formula": "GaAl3O6", "space_group": "R-3", "property": "point defect", "of": {"defect": "interstitial Al"}, "method": {"name": "DD-RSH-CAM supercell at one k-point, with the atoms held where r²SCAN left them after a search in PBEsol, and corrected for its size", "program": "VASP 6.6.1, with our DFT code for the band gap and the permittivities, and pydefect 0.10.1 for the correction", "known_error": "This sort of defect wasn't checked systematically, but donors' levels deeper than 0.1 eV were 0.4 eV from measured ones on average, and anion vacancies' 0.2 eV."}, "notes": ["Charges from +3 to +1 were calculated, in a supercell of 80 atoms whose images lie 9.6 Å apart. There, at one mean-value k-point, away from Γ, VASP relaxed six defect structures with PBEsol, and then, with r²SCAN, the best at each charge that the defect held. A relaxation stops, often at its first step in the second functional, once it is predicted to gain under 4 meV more in the first or 8 meV in the second, and that gain is counted. One that runs out of steps may have up to 50 meV left. The size correction (after Kumagai and Oba) uses a static permittivity of 10.0 to 12.8 by axis.", "VASP then ran DD-RSH-CAM on four of the defect's structures and on the perfect cell, with the atoms held. Those are the states that were stable in r²SCAN or might become so, and the hybrid hasn't tested any other charge. The valence-band top is the perfect cell's highest level, moved by r²SCAN's step from its k-point to the true top, and the gap of 8.7 eV is DD-RSH-CAM's by our DFT code. DD-RSH-CAM's share of exact exchange falls from 100% at short range to 30% at long range, which is the inverse of the crystal's electronic permittivity, and is half way between at 0.3 Å.", "Only its likeliest places were calculated, so a lower one may have been missed. Only the nearest neighbours are listed, so longer bonds may be left out.", "In our tests on nine oxides of Zn, Cd or main-group metals, DD-RSH-CAM's gap was always wider than the measured one, by 0.7 eV on average. So this gap may be too wide, and levels may lie nearer one edge or both than is given.", "The remaining notes are on the crystal's structure and ground state.", "The gap in r²SCAN is typically 20 to 30% too narrow, by our tests."], "caution": "Some of these results are doubtful; see the notes after them.", "values": {"host_band_gap_eV": 8.72, "stable_charges": null, "transition_levels": [{"charges": "+3/+1", "above_valence_band_eV": 6.69, "below_conduction_band_eV": 2.02}, {"charges": "+1/0", "above_valence_band_eV": null, "below_conduction_band_eV": null}]}, "structure": {"cell": {"a": 4.816, "c": 26.233}, "sites": [["Ga", "6c", 0, 0, 0.0722], ["Al", "6c", 0, 0, 0.1751], ["Al", "6c", 0, 0, 0.3246], ["Al", "6c", 0, 0, 0.4272], ["O", "18f", 0.0011, 0.3114, 0.1259], ["O", "18f", 0.0115, 0.7051, 0.3746]], "relaxed_in": "r²SCAN", "starting_structure": "an ordered model of a disordered alloy, made by putting other elements into a structure from the Materials Project or the Crystallography Open Database and relaxing it with the learned potential PET-OMat"}, "ground_state": {"method": "r²SCAN", "program": "our DFT code", "energy_above_hull_meV_per_atom": 13, "magnetic_order": "none"}, "notes_on_the_results": {"notes": ["The study in r²SCAN has these doubts. No charge more negative than +1 was calculated. The defect may rearrange again to take more carriers, so which of those are stable isn't known. The hybrid ran only on its structures, so a level beside a charge of 0 isn't settled here either.", "As the Fermi level rises through the gap, the defect's charge seems to go from +3 to +1, then 0. (+3/+1) lies 6.69 eV above the valence-band top and 2.02 eV below the conduction-band bottom. It takes more than one electron at once (negative U), and there the charge +2 lies 0.85 eV higher. (+1/0) is shallow: no supercell had that charge, and a hydrogen-like model with a calculated band mass of 0.39 free-electron masses binds it by roughly 0.045 eV. No negative state was found to be stable in the gap.", "Counting from the valence-band top, the study from r²SCAN's energies, in HSE06's gap of 6.9 eV, has (+3/+1) at 5.35 eV; (+1/0) shallow, about 0.045 eV from the conduction-band bottom by a hydrogen-like model. That puts (+3/+1) 1.53 eV below HSE06's conduction-band bottom. Not all of that study's levels are settled.", "At a charge of +3, it has 6 O at 1.86 Å. At a charge of +1, it has 6 O at 1.84 to 1.89 Å, and one Ga atom has moved 1.3 Å away from it.", "No run was made at a charge of 0, so a deeper state there isn't ruled out. No run was made at a negative charge, since the search stops where PBEsol shows no level of the defect's own for more electrons, so such a state isn't ruled out."]}, "run_times": {"this_property": ["Our DFT code, r²SCAN DFPT permittivity and Born charges with their ground state (20 atoms, 50 k-points, 50-point k-mesh for the density and further k-points of its own for the field's response): 8 s on 16 vCPUs (AMD EPYC).", "Our DFT code, RPA@r²SCAN dielectric matrix at one q-point with its ground state (20 atoms, 4 k-points, 733 empty bands, 150 eV screening cutoff): 6 s on 16 vCPUs (AMD EPYC).", "Our DFT code, DD-RSH-CAM single point (20 atoms, 32 k-points): 18 s on 16 vCPUs (AMD EPYC).", "Our DFT code, DD-RSH-CAM's screened stand-in single point with band energies (20 atoms, 32 k-points, bands at 1 k-point): 27 s on 16 vCPUs (AMD EPYC).", "Our DFT code, r²SCAN single point (20 atoms, 50 k-points): 4 s on 4 vCPUs (AMD EPYC 9R45).", "Our DFT code, HSE06 single point with band energies (20 atoms, 32 k-points, bands at 1 k-point): 32 s on 16 vCPUs (AMD EPYC).", "Our DFT code, r²SCAN single point with band energies (20 atoms, 108 k-points, bands at 4 k-points): 10 s on 4 vCPUs (AMD EPYC).", "Our DFT code, r²SCAN DFPT Γ-point phonons, permittivity and Born charges with their ground state (20 atoms, 50 k-points, 50-point k-mesh for the density and further k-points of its own for the field's response): 23 s on 16 vCPUs (AMD EPYC).", "pydefect, finite-size charge corrections, 16 runs: 2 to 3 s each on 4 vCPUs, summing to 36 s.", "Its runs, timed or not, include those on the perfect crystal, and the semilocal search for the defect's structures."]}}